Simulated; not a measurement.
{"property": "formation energy and charge levels of a defect in a 2D semiconductor or insulator", "host": "monolayer MoSe₂ (2H)", "formula": "MoSe2", "defect": "Cl on a site of Se beside a vacancy on a site of Se in the same plane of atoms", "symbol": "Cl_Se–v_Se", "series": ["Atoms on a site of Se, beside a vacancy on a site of Se in the same plane of atoms, in monolayer MoSe₂, with what is put in changing", "Monolayers with Cl on the site of an anion beside a vacancy on the site of an anion in the same plane of atoms, with the host changing"], "method": "Plane-wave PAW DFT in our DFT code, on a free-standing monolayer that repeats only in its plane, with no symmetry and no vibrations. r²SCAN+rVV10 made 81 rough relaxations in a cell of 48 sites at one k-point, from different sites, remade bonds, random moves and net spins, and from the lowest neutral shapes among 120 relaxations in the learned potential PET-MAD and in another. r²SCAN+rVV10 relaxed the lowest few at each charge in the main cell of 108 sites at Γ, and HSE06, which has no dispersion here, relaxed the lowest few of those, and each charge's shape at the next. r²SCAN+rVV10 also tried HSE06's lowest. rev-vdW-DF2 relaxed only r²SCAN+rVV10's lowest, or failing that HSE06's. Each of these three functionals has its own lattice, which is held. Forces were brought under 0.025 eV/Å. The charges from −2 to +2 were tried. The screened hybrid is a single point on HSE06's structure. It is r²SCAN with a share of exact exchange that follows the sheet's calculated screening, from 6% at short range to 100% at long range. Spin–orbit coupling is only in the values that name it, which are single points with any moment along the normal. Each listed charge's lowest state in the main cell was tested by our DFT code's search for lower electronic states. A charged cell is corrected to a lone defect by our own form of the dielectric-slab correction (after Komsa and others, Phys. Rev. X 4, 031044), with r²SCAN+rVV10's static polarisabilities and the far atoms' potentials.", "lab_check_and_known_error": "This kind missed its lab check for levels, sites and ionisation energies, and passed it for the type of doping. The levels were measured by tunnelling in Mo and W dichalcogenides on substrates, while these sheets are free, and are themselves uncertain by 0.1 to 0.35 eV. With spin–orbit shifts added, HSE06's one-electron levels missed 21 measured depths by 0.30 eV on average (14% of the gap, against a mark of 10%), mostly by being shallower, and ordered 87% of clearly different pairs rightly. Its charge transition levels missed 12 by 0.29 eV (15%), the screened hybrid's by 0.27 (14%), and both ordered only 55% rightly. HSE06 had the measured type of doping in 24 of 26 cases, and the site, shape or spin in 10 of 14, some of them measured on thicker crystals, and two hosts' ionisation energies missed by 3% on average. Before doubtful measurements were set aside those were 25 of 29, 10 of 15 and, for three hosts, 6%. No formation energy was checked against a measurement. In r²SCAN+rVV10, and mostly in Mo and W dichalcogenides, a cell about twice as large moved formation energies and levels by 0.02 eV on average (under 1% of the mean energy or gap), though a shallow carrier's can move by 0.2. In that functional VASP repeated 49 formation energies to 0.02 eV on average (0.7% of their mean size), and 99 levels to under 0.01 eV (0.3% of the gap). In 59 cases from across this kind, a search with three times the starts found an HSE06 state that was over 0.1 eV lower (4% of a typical gap) at 10 of 195 charges, by up to 0.85 eV, though at none in a Mo or W dichalcogenide.", "definitions": "A defect counts as named while its guests stay near their sites and no other atom leaves its own by most of a bond. Other defects of the same atoms, such as swaps, weren't searched in full. Charge transition levels are thermodynamic, between the lowest shapes and spins found at each charge, and include the weakly screened energy of charging a sheet in vacuum. Of the band gaps, only the screened hybrid's and G₀W₀'s have that energy too, so a level just beyond another method's edge (a negative depth) can be inside a free sheet's gap. The screened hybrid's depths can be a few tenths of an eV too large, as its gap is mostly wider than G₀W₀'s and lacks spin–orbit coupling. A substrate or a dielectric would narrow the gap, and make donors and acceptors shallower. A carrier spreads over the cell if its mean weight on the outer half of the atoms is over 60% of that on all. A charge that is only such a carrier isn't counted, and a method that doesn't hold a charge has no value for its levels. A defect that is positive at mid-gap acts as a donor, and one that is negative as an acceptor, while a neutral one may still be a deep trap. There two charges are given where a level lies within 0.1 eV, and a neutral defect's spread carrier counts as given up. The screening length is 2π times the in-plane polarisability. One-electron levels are Kohn–Sham eigenvalues above that method's valence band, aligned by the far atoms with no charge correction. They're among the ten bands on either side of the last filled one, less those that spread over the cell. Without spin or spin–orbit coupling each holds two electrons. HSE06's solid reservoirs have r²SCAN+rVV10's cells, which are scaled to its own minimum unless they hold layers, chains or molecules. In a limit that is rich in one of the host's elements, the monolayer sets the other's, and no further compound is considered. A method in which the monolayer is unstable against its elements has no such limits. Heights count from the bent sheet, and nearest atoms are in Å from the defect's middle, with z along the normal. Moments are Hirshfeld's. A small v is a vacancy.", "notes": ["Cl_Se–v_Se(0) has opposed moments in HSE06, which favours them, so it may be a broken-symmetry stand-in for the true spin state. Its largest moment is 0.8 μB there, and 0.7 in r²SCAN+rVV10.", "At the charge +2, r²SCAN+rVV10 didn't hold a further hole at the defect.", "In HSE06 the level to the charge -2 lies well inside the conduction band, and isn't listed."], "host_values": {"lattice_constants_Å": {"HSE06": [3.281], "r²SCAN+rVV10": [3.304], "rev-vdW-DF2": [3.304]}, "bonds_in_HSE06_Å": {"Mo–Se": [2.51]}, "band_gap_eV": {"HSE06": 1.98, "screened hybrid": 2.44, "r²SCAN+rVV10": 1.57, "rev-vdW-DF2": 1.49, "r²SCAN+rVV10 with spin–orbit coupling": 1.46, "G₀W₀ from r²SCAN, on HSE06's structure": 2.18}, "valence_band_from_the_vacuum_eV": {"HSE06": -5.72, "screened hybrid": -5.99, "r²SCAN+rVV10": -5.58, "rev-vdW-DF2": -5.53, "r²SCAN+rVV10 with spin–orbit coupling": -5.48}, "static_screening_length_in_r²SCAN+rVV10_Å": 49.5, "carriers_trapped_by_the_perfect_sheet": {"about": "In the same cells and methods, the sheet with no defect was searched for a pair of holes or of electrons that traps itself, from joined atoms and broken bonds, and in HSE06 for a single carrier, from a few distortions. A positive depth means that they are lower trapped than in the band, and a negative one that the state is metastable. No barrier to trapping was calculated, and none of this was checked against a measurement.", "states": [{"carriers": "an electron", "structure_in_HSE06": "No bond is made or broken. The largest moment is 0.53 μB, on Mo.", "transition": "(0/-1)", "below_the_conduction_band_eV": {"HSE06": -0.29, "screened hybrid": -0.07}}]}, "formation_energy_eV_per_formula_unit": {"HSE06": -2.31, "r²SCAN+rVV10": -2.05, "rev-vdW-DF2": -1.85}}, "formation_energy_when_neutral_eV": {"from Cl₂ gas and solid Se (P3_121)": {"HSE06": 3.29, "r²SCAN+rVV10": 3.0, "rev-vdW-DF2": 2.92}, "on the two limits": "They are lower bounds, since a guest's own compounds with the host's elements may form first, which can raise them by several eV.", "Mo-rich, with Cl from Cl₂ gas": {"HSE06": 0.98, "r²SCAN+rVV10": 0.95, "rev-vdW-DF2": 1.07}, "Se-rich, with Cl from Cl₂ gas": {"HSE06": 3.29, "r²SCAN+rVV10": 3.0, "rev-vdW-DF2": 2.92}}, "energy_to_part_it_into_its_two_neutral_defects_eV": {"HSE06": 0.61, "r²SCAN+rVV10": 0.55, "rev-vdW-DF2": 0.5}, "charge_with_the_Fermi_level_at_mid_gap": {"HSE06": "0", "screened hybrid": "0", "r²SCAN+rVV10": "0", "rev-vdW-DF2": "0"}, "charges_stable_within_the_gap": {"HSE06": [1, 0, -1], "screened hybrid": [1, 0, -1]}, "charge_transition_levels": [{"transition": "(+1/0)", "from_the_vacuum_eV": {"HSE06": -5.13, "screened hybrid": -5.09, "r²SCAN+rVV10": -5.09, "rev-vdW-DF2": -5.01, "r²SCAN+rVV10 with spin–orbit coupling": -5.08}, "above_the_valence_band_eV": {"HSE06": 0.59, "screened hybrid": 0.9, "r²SCAN+rVV10": 0.49, "rev-vdW-DF2": 0.53, "r²SCAN+rVV10 with spin–orbit coupling": 0.4}, "below_the_conduction_band_eV": {"HSE06": 1.39, "screened hybrid": 1.54, "r²SCAN+rVV10": 1.08, "rev-vdW-DF2": 0.97, "r²SCAN+rVV10 with spin–orbit coupling": 1.07}}, {"transition": "(0/-1)", "from_the_vacuum_eV": {"HSE06": -4.1, "screened hybrid": -4.08, "r²SCAN+rVV10": -4.11, "rev-vdW-DF2": -4.06, "r²SCAN+rVV10 with spin–orbit coupling": -4.1}, "above_the_valence_band_eV": {"HSE06": 1.62, "screened hybrid": 1.9, "r²SCAN+rVV10": 1.47, "rev-vdW-DF2": 1.48, "r²SCAN+rVV10 with spin–orbit coupling": 1.38}, "below_the_conduction_band_eV": {"HSE06": 0.36, "screened hybrid": 0.53, "r²SCAN+rVV10": 0.1, "rev-vdW-DF2": 0.02, "r²SCAN+rVV10 with spin–orbit coupling": 0.08}}], "agreement_of_the_methods": "HSE06, r²SCAN+rVV10 and rev-vdW-DF2 agree on the sign of the formation energy from the elements, and span 0.37 eV, or 11% of the largest. HSE06, screened hybrid, r²SCAN+rVV10 and rev-vdW-DF2 agree on its charge at mid-gap. From the vacuum, the 4 functionals' (+1/0) levels span 0.12 eV, or 6% of HSE06's gap. From the vacuum, the 4 functionals' (0/-1) levels span 0.05 eV, or 3% of HSE06's gap.", "states": [{"charge": 1, "method": "HSE06", "net_spin_μB": 0, "structure": "One Cl lies 0.12 Å inwards and 0.11 Å sideways from a site of Se, with 3 Mo at 2.42, 2.46 and 2.48 Å. A site of Se is empty, and around it Mo–Mo is 3.09 and 3.12 (×2) Å, against 3.28 Å in the perfect sheet. The two sites are 3.28 Å apart, in one plane of atoms.", "Bader_charges_e": ["Cl -0.56"], "one_electron_levels_in_the_gap_eV": {"HSE06": ["1.41: empty, 73% on Mo, 25% on Se", "1.44: empty, 71% on Mo, 28% on Se"], "r²SCAN+rVV10 with spin–orbit coupling": ["0.87 (×2): empty", "0.93 (×2): empty"]}, "charge_correction_eV": 0.71, "nearest_atoms": ["Cl 0.79 -1.37 1.48", "Mo 2.45 -0.50 -0.07", "Mo -0.79 -0.41 -0.14", "Mo 0.83 -3.34 -0.03", "Mo 0.75 2.26 -0.13", "Mo -2.36 2.28 -0.13", "Se -2.37 -1.35 1.58", "Se 2.36 1.37 1.58", "Se 0.78 4.11 1.57", "Se -2.38 4.12 1.57", "Se -3.97 1.38 1.58", "Se 0.82 -1.47 -1.73", "Se 4.08 -1.44 1.61", "Se 2.47 -4.28 1.64", "Se -0.79 -4.28 1.64", "Se -0.81 1.37 -1.84"]}, {"charge": 0, "method": "HSE06", "net_spin_μB": 1, "structure": "One Cl lies 0.13 Å inwards and 0.11 Å sideways from a site of Se, with 3 Mo at 2.44 and 2.47 (×2) Å. A site of Se is empty, and around it Mo–Mo is 3.13 (×2) and 3.25 Å, against 3.28 Å in the perfect sheet. The two sites are 3.28 Å apart, in one plane of atoms.", "largest_moments_μB": ["Mo 0.79", "Mo 0.67", "Mo -0.38", "Mo -0.17"], "Bader_charges_e": ["Cl -0.58"], "one_electron_levels_in_the_gap_eV": {"HSE06": ["0.44: up, filled, 71% on Mo, 28% on Se", "1.82: up, empty, 73% on Mo, 25% on Se", "0.03: down, filled, 73% on Mo, 26% on Se", "1.75: down, empty, 73% on Mo, 25% on Se"], "r²SCAN+rVV10 with spin–orbit coupling": ["0.57: filled", "1.26 (×2): empty", "1.39: empty"]}, "nearest_atoms": ["Cl 0.79 -1.38 1.45", "Mo 2.48 -0.50 -0.07", "Mo -0.84 -0.48 -0.17", "Mo 0.85 -3.34 -0.04", "Mo -2.34 2.27 -0.12", "Mo 0.80 2.33 -0.17", "Se 2.37 1.39 1.56", "Se -2.36 4.12 1.58", "Se -3.95 1.37 1.58", "Se -2.39 -1.37 1.58", "Se 0.80 4.13 1.57", "Se 0.86 -1.47 -1.74", "Se 4.09 -1.44 1.61", "Se 2.47 -4.28 1.63", "Se -0.79 -4.27 1.62", "Se -0.78 1.36 -1.83"]}, {"charge": -1, "method": "HSE06", "net_spin_μB": 2, "structure": "One Cl lies 0.12 Å inwards and 0.10 Å sideways from a site of Se, with 3 Mo at 2.46 (×2) and 2.48 Å. A site of Se is empty, and around it Mo–Mo is 3.19 and 3.23 (×2) Å, against 3.28 Å in the perfect sheet. The two sites are 3.29 Å apart, in one plane of atoms.", "largest_moments_μB": ["Mo 0.82", "Mo 0.75", "Mo 0.68", "Mo -0.19", "Mo -0.15", "Mo -0.13"], "Bader_charges_e": ["Cl -0.58"], "one_electron_levels_in_the_gap_eV": {"HSE06": ["0.73: up, filled, 74% on Mo, 24% on Se", "0.81: up, filled, 73% on Mo, 26% on Se", "0.52: down, filled, 75% on Mo, 24% on Se"], "r²SCAN+rVV10 with spin–orbit coupling": ["0.37: filled", "0.84: filled", "0.91: filled"]}, "charge_correction_eV": 0.72, "nearest_atoms": ["Cl 0.80 -1.38 1.46", "Mo 2.48 -0.51 -0.08", "Mo -0.80 -0.48 -0.17", "Mo 0.84 -3.34 -0.04", "Mo -2.41 2.31 -0.17", "Mo 0.82 2.28 -0.18", "Se 0.78 4.10 1.55", "Se -2.38 -1.36 1.56", "Se 2.36 1.37 1.57", "Se -2.39 4.12 1.57", "Se -3.98 1.38 1.57", "Se 0.86 -1.48 -1.75", "Se -0.80 -4.26 1.62", "Se 2.47 -4.27 1.63", "Se 4.09 -1.44 1.61", "Se -0.81 1.37 -1.83"], "next_states_found": [{"higher_by_eV": {"HSE06": 0.13}, "net_spin_μB": 0, "structure": "One Cl lies 0.11 Å inwards and 0.09 Å sideways from a site of Se, with 3 Mo at 2.44 and 2.48 (×2) Å. A site of Se is empty, and around it Mo–Mo is 3.18, 3.23 and 3.27 Å, against 3.28 Å in the perfect sheet. The two sites are 3.28 Å apart, in one plane of atoms. Its moments are opposed (a broken-symmetry state), so this isn't a true gap between multiplets."}, {"higher_by_eV": {"HSE06": 0.22}, "net_spin_μB": 0, "structure": "One Cl lies 0.14 Å inwards and 0.20 Å sideways from a site of Se, with 3 Mo at 2.50 (×2) and 2.52 Å. A site of Se is empty, and around it Mo–Mo is 2.89, 3.17 and 3.29 Å, against 3.28 Å in the perfect sheet. The two sites are 3.28 Å apart, in one plane of atoms. Of the host's atoms, these have drawn together: Mo–Mo from 3.28 to 2.89 Å."}]}], "lowest_neutral_shapes_of_the_search": [{"method": "r²SCAN+rVV10, roughly, in the small cell", "above_the_lowest_eV": 0.0, "net_spin_μB": 1, "structure": "One Cl lies 0.12 Å inwards and 0.10 Å sideways from a site of Se, with 3 Mo at 2.47 and 2.49 (×2) Å. A site of Se is empty, and around it Mo–Mo is 3.15 (×2) and 3.28 Å, against 3.30 Å in the perfect sheet. The two sites are 3.30 Å apart, in one plane of atoms."}, {"method": "r²SCAN+rVV10, roughly, in the small cell", "above_the_lowest_eV": 1.69, "net_spin_μB": 1, "structure": "One Mo lies 1.29 Å sideways from a site of Mo, with 1 Cl at 2.48 Å, 6 Se at 2.48, 2.50, 2.52, 2.62 and 2.76 (×2) Å and 2 Mo at 2.55 and 2.58 Å. One Se lies 1.34 Å sideways from a site of Mo, with 3 Mo at 2.38 (×2) and 2.62 Å. One Cl lies 0.06 Å inwards and 0.19 Å sideways from a site of Se, with 3 Mo at 2.48, 2.50 and 2.53 Å. A site of Se is empty, and around it Mo–Mo is 3.73 Å, against 3.30 Å in the perfect sheet. A site of Se is empty, and around it Mo–Mo is 3.73 Å, against 3.30 Å in the perfect sheet."}], "run_times": ["r²SCAN+rVV10 single point in our DFT code (48 atoms): 16 s on 4 vCPUs (AMD EPYC).", "r²SCAN+rVV10 rough relaxations of the search, up to eight in turn, in our DFT code, 20 runs (47 atoms): 64 to 2,404 s each on 4 vCPUs (AMD EPYC, Intel Xeon).", "relaxations with a learned potential, and not DFT (47 atoms): 8 s on one shared H100.", "relaxations with the learned potential PET-MAD, and not DFT (47 atoms): 95 s on 16 vCPUs (AMD EPYC).", "r²SCAN+rVV10 single point in our DFT code, 6 runs (107 to 108 atoms): 37 to 244 s each on 16 vCPUs (AMD EPYC, AMD EPYC 9755, Intel Xeon).", "r²SCAN+rVV10 relaxation in our DFT code, 11 runs (107 atoms): 143 to 498 s each on 16 vCPUs (AMD EPYC, Intel Xeon).", "HSE06 single point in our DFT code (108 atoms): 18 s on one H200.", "HSE06 relaxation in our DFT code, 8 runs (107 atoms): 12 to 51 s each on one H100.", "HSE06 search for a lower electronic state in our DFT code, 4 runs (107 atoms): 44 to 57 s each on one H100.", "r²SCAN+rVV10 search for a lower electronic state in our DFT code, 5 runs (107 atoms): 548 to 1,405 s each on 16 vCPUs (AMD EPYC, Intel Xeon).", "screened hybrid single point in our DFT code (108 atoms): 23 s on one H200.", "screened hybrid single point with a search for a lower electronic state in our DFT code, 4 runs (107 atoms): 53 to 113 s each on one H100.", "rev-vdW-DF2 single point in our DFT code (108 atoms): 30 s on 16 vCPUs (AMD EPYC).", "rev-vdW-DF2 relaxation with a search for a lower electronic state in our DFT code, 4 runs (107 atoms): 116 to 473 s each on 16 vCPUs (AMD EPYC, AMD EPYC 9755, Intel Xeon).", "r²SCAN+rVV10 spin–orbit single point in our DFT code (108 atoms): 14 s on one H200.", "r²SCAN+rVV10 spin–orbit single point with a search for a lower electronic state in our DFT code, 4 runs (107 atoms): 20 to 49 s each on one H100."]}